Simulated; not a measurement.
{"material": "amorphous Al₆₃Y₃₇ oxide", "family": "silicate glasses and oxynitrides", "design": {"base": "Al", "second": "Y", "second_percent": 37, "third": null, "third_percent": 0, "fourth": null, "fourth_percent": 0, "nitrogen": 0}, "nominal_atomic_percent": {"Al": 25.2, "O": 60.0, "Y": 14.8}, "method": "One cell of this glass, which learned potentials quenched from the melt and DFT then relaxed. One cell's values scatter about the glass's. Springs kept the hot anions from pairing. So fast a quench leaves more disorder than a real glass has, and the composition may really crystallise or unmix. VASP then calculated the cells in r²SCAN+rVV10 at one k-point, without spin. A learned potential proposes how the ions follow a strain or a field, and directions in which it slides are pinned. That can leave one cell's modulus a fifth too high. The moduli are Voigt's averages, an upper bound. Neighbours are counted within 1.32 times the cation's usual distance to its three nearest anions, and their means are over the cations. The mean bond length averages each kind of bond's median. The formation energy is from the elements' crystals and molecules, with no correction. The electrons' responses are plain r²SCAN's. The spectrum is of independent electrons on a finer mesh, with the empty bands raised by HSE06's shift. Tauc's line is fitted where α is 30,000 to 200,000 per cm, and no gap is given where it ends well below the cells' lowest transitions. The index is at 633 nm, from ε∞ in a finite field, with that spectrum's dispersion.", "check_against_measurements": {"summary": "Against measurements on dense films and bulk glasses of oxides and oxynitrides, this method's mean error, and its root-mean-square error in a change, were: density 1% low and 5% (45 cases); Young's modulus 18% low and 21% (29 cases); index 1% high and 3% (34 cases); dielectric constant κ 3% low and 37% (76 cases); Tauc gap 13% low and 23% (31 cases, and 1 with no value). Over amorphous materials of all sorts, they were 1% high and 2% for 50 bond lengths, and 1% high and 13% for 53 coordination numbers. No formation energy or thermal conductivity was compared.", "properties": {"density": {"bar": "met", "least_change_taken_as_resolved": "12%"}, "Young's modulus": {"bar": "missed, with an error in a change of 21% (23% among films), against a bar of 11% and 64% for predicting no change", "least_change_taken_as_resolved": "26%"}, "refractive index": {"bar": "missed, with an error in a change of 4.1% among films, against a bar of 3.5% and 19% for predicting no change", "least_change_taken_as_resolved": "7%"}, "dielectric constant κ": {"bar": "missed, with an error in a change of 37% (45% among films), against a bar of 15% and 90% for predicting no change", "least_change_taken_as_resolved": "45%"}, "Tauc gap": {"bar": "missed, with an error in a change of 23%, against a bar of 9% and 39% for predicting no change", "least_change_taken_as_resolved": "26%"}, "mean bond length": {"bar": "missed, with an error in a change of 2.7% among films, against a bar of 2% and 22% for predicting no change", "least_change_taken_as_resolved": "4%"}, "mean coordination number": {"bar": "missed, with an error in a change of 13% (15% among films), against a bar of 10% and 69% for predicting no change", "least_change_taken_as_resolved": "17%"}}}, "atoms_in_the_cell": {"Al": 25, "O": 60, "Y": 15}, "density_g_per_cm3": 4.123, "youngs_modulus_gpa": 145.147, "mean_coordination": 5.325, "mean_bond_length_angstrom": 2.034, "formation_energy_ev_per_atom": -3.479, "bulk_modulus_gpa": 110.995, "shear_modulus_gpa": 56.607, "failures": [], "structure_from_the_learned_potential": {"cubic_cell_side_angstrom": 10.61, "positions_angstrom": {"Al": [[0.573, 2.316, 4.725], [2.106, 7.675, 6.968], [7.306, 1.594, 8.063], [4.617, 3.019, 7.198], [5.736, 6.895, 2.956], [5.653, 10.041, 3.825], [7.618, 1.128, 0.448], [0.232, 1.218, 10.504], [1.419, 6.755, 1.947], [7.659, 5.119, 4.72], [8.605, 0.172, 3.094], [5.17, 10.247, 9.767], [8.119, 9.856, 5.867], [3.095, 8.031, 4.39], [7.019, 8.796, 1.352], [9.998, 2.802, 7.965], [4.442, 5.513, 5.083], [4.999, 2.894, 0.16], [2.889, 1.49, 9.354], [3.747, 8.98, 1.694], [1.905, 3.211, 1.392], [3.863, 5.039, 2.385], [8.676, 2.264, 5.061], [8.432, 6.008, 1.899], [10.058, 8.93, 0.93]], "O": [[2.16, 9.009, 5.765], [4.4, 4.156, 3.886], [4.802, 9.166, 5.13], [2.108, 5.073, 2.146], [0.395, 3.719, 0.594], [0.478, 7.517, 0.596], [1.035, 6.354, 6.414], [1.404, 2.345, 2.902], [3.108, 2.77, 8.167], [7.337, 3.481, 5.264], [3.678, 9.828, 0.168], [4.366, 4.653, 6.63], [7.879, 0.879, 6.523], [0.057, 1.401, 8.772], [7.688, 4.754, 2.954], [9.891, 3.479, 4.173], [5.274, 9.773, 8.04], [7.568, 8.503, 6.857], [1.734, 0.931, 5.304], [9.31, 1.524, 0.742], [0.401, 10.082, 0.042], [3.5, 6.894, 5.834], [1.737, 3.693, 5.264], [3.402, 7.821, 8.218], [3.814, 3.308, 1.492], [8.51, 8.477, 0.342], [7.378, 7.336, 2.351], [2.959, 7.5, 1.088], [7.408, 9.956, 4.252], [10.113, 2.216, 6.317], [0.729, 8.476, 7.973], [9.058, 5.982, 5.25], [7.387, 10.498, 1.7], [4.006, 6.639, 3.531], [8.425, 2.853, 8.656], [8.017, 1.868, 3.301], [6.069, 6.638, 8.66], [5.405, 8.764, 2.5], [8.45, 5.056, 0.404], [4.451, 1.815, 5.949], [9.802, 9.52, 2.546], [2.173, 5.769, 9.425], [6.148, 6.186, 4.762], [0.14, 4.303, 8.206], [6.081, 2.802, 8.03], [8.856, 6.499, 8.697], [1.909, 1.802, 0.164], [9.92, 0.869, 4.239], [5.133, 4.381, 9.895], [5.068, 1.027, 3.395], [2.9, 9.444, 3.159], [9.835, 9.355, 5.822], [7.119, 0.447, 9.487], [6.595, 2.527, 0.88], [10.156, 5.848, 2.349], [2.435, 0.073, 8.388], [1.42, 7.398, 3.639], [5.234, 5.815, 1.582], [4.576, 1.388, 9.942], [5.954, 8.77, 10.537]], "Y": [[3.764, 10.541, 6.604], [9.664, 7.289, 6.846], [9.406, 3.386, 2.015], [5.327, 7.753, 6.905], [7.191, 4.687, 9.142], [6.217, 2.915, 3.119], [0.536, 0.043, 7.134], [7.51, 8.275, 9.072], [2.13, 4.629, 7.456], [0.79, 9.766, 4.036], [0.453, 5.386, 4.427], [4.246, 6.343, 10.032], [1.982, 8.727, 9.804], [10.567, 5.521, 10.013], [3.275, 2.184, 4.129]]}}, "structure_relaxed_by_dft": {"cubic_cell_side_angstrom": 10.613, "positions_angstrom": {"Al": [[0.575, 2.318, 4.726], [2.102, 7.677, 6.966], [7.314, 1.592, 8.071], [4.623, 3.025, 7.212], [5.737, 6.896, 2.964], [5.654, 10.037, 3.824], [7.623, 1.13, 0.456], [0.222, 1.203, 10.496], [1.401, 6.753, 1.958], [7.656, 5.115, 4.723], [8.605, 0.172, 3.092], [5.169, 10.25, 9.772], [8.119, 9.85, 5.868], [3.099, 8.041, 4.395], [7.018, 8.795, 1.354], [10.007, 2.804, 7.96], [4.437, 5.511, 5.079], [5.004, 2.901, 0.15], [2.889, 1.492, 9.359], [3.744, 8.988, 1.695], [1.906, 3.204, 1.393], [3.858, 5.044, 2.384], [8.687, 2.264, 5.048], [8.444, 6.027, 1.908], [10.055, 8.921, 0.928]], "O": [[2.159, 9.017, 5.772], [4.394, 4.154, 3.882], [4.795, 9.146, 5.117], [2.106, 5.08, 2.155], [0.404, 3.738, 0.599], [0.478, 7.517, 0.598], [1.027, 6.356, 6.417], [1.411, 2.343, 2.911], [3.118, 2.79, 8.192], [7.341, 3.473, 5.259], [3.679, 9.827, 0.164], [4.386, 4.657, 6.63], [7.886, 0.861, 6.541], [0.056, 1.396, 8.764], [7.694, 4.768, 2.958], [9.898, 3.482, 4.162], [5.285, 9.769, 8.045], [7.565, 8.495, 6.852], [1.728, 0.928, 5.308], [9.315, 1.529, 0.738], [0.388, 10.071, 0.028], [3.481, 6.882, 5.833], [1.745, 3.695, 5.278], [3.404, 7.843, 8.203], [3.808, 3.325, 1.469], [8.507, 8.449, 0.349], [7.377, 7.344, 2.364], [2.953, 7.507, 1.097], [7.406, 9.963, 4.254], [10.114, 2.226, 6.31], [0.721, 8.474, 7.97], [9.057, 5.967, 5.265], [7.397, 10.493, 1.697], [4.012, 6.646, 3.537], [8.435, 2.86, 8.652], [8.022, 1.874, 3.282], [6.07, 6.648, 8.669], [5.406, 8.771, 2.497], [8.466, 5.067, 0.415], [4.433, 1.814, 5.971], [9.803, 9.527, 2.541], [2.179, 5.805, 9.42], [6.148, 6.181, 4.763], [0.163, 4.298, 8.206], [6.084, 2.791, 8.044], [8.847, 6.493, 8.691], [1.897, 1.794, 0.163], [9.914, 0.871, 4.242], [5.137, 4.391, 9.889], [5.079, 1.025, 3.404], [2.905, 9.459, 3.163], [9.835, 9.354, 5.815], [7.129, 0.447, 9.499], [6.596, 2.529, 0.882], [10.164, 5.881, 2.368], [2.44, 0.078, 8.388], [1.428, 7.412, 3.647], [5.234, 5.822, 1.585], [4.576, 1.385, 9.95], [5.951, 8.772, 10.547]], "Y": [[3.771, 10.526, 6.61], [9.66, 7.289, 6.846], [9.408, 3.401, 2.003], [5.324, 7.734, 6.909], [7.203, 4.691, 9.156], [6.22, 2.922, 3.121], [0.543, 0.034, 7.128], [7.506, 8.284, 9.068], [2.142, 4.644, 7.446], [0.787, 9.767, 4.033], [0.454, 5.391, 4.439], [4.26, 6.355, 10.044], [1.982, 8.717, 9.799], [10.581, 5.528, 9.998], [3.272, 2.172, 4.14]]}}, "run_times": ["melt and quench on the learned potential PET-MAD-S 1.6 (with VASP's single points, to correct its pressure), 5 runs (100 atoms): 5,876 to 6,685 s each on 4 vCPUs (AMD EPYC).", "r²SCAN+rVV10 relaxation in VASP, 6 runs (100 atoms): 300 to 1,142 s each on 16 vCPUs (AMD EPYC).", "r²SCAN response to a field in VASP, 4 runs (100 atoms): 1,409 to 1,456 s each on 16 vCPUs (AMD EPYC).", "r²SCAN+rVV10 force constants in VASP, 4 runs (100 atoms): 420 to 791 s each on 16 vCPUs (AMD EPYC, Intel Xeon).", "r²SCAN+rVV10 elastic constants in VASP, 6 runs (100 atoms): 864 to 1,068 s each on 16 vCPUs (AMD EPYC).", "HSE06 levels in VASP, 4 runs (100 atoms): 139 to 313 s each on 16 vCPUs (AMD EPYC).", "r²SCAN optical spectrum in VASP, 4 runs (100 atoms): 475 to 845 s each on 16 vCPUs (AMD EPYC).", "melt and quench on the learned potential PET-MAD-S 1.6 (100 atoms): 8,279 s on 4 vCPUs (AMD EPYC)."]}